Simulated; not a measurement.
{"material": "amorphous SiO₂/largely crystalline HfO₂ with an oxide layer of 75% Ga and 25% Eu", "family": "dipole layers between amorphous silica and largely crystalline hafnia", "design": {"dopant": "Eu", "codopant": "Ga", "share": 75}, "added_cations_1e14_per_cm2": {"Eu": 1.81, "Ga": 5.44}, "method": "Learned potentials made this structure. NEP89 quenched the two films, and PET-MAD relaxed them, and then, with every mass set to 25 u, melted the middle of the stack at 5000 K, held it at 3200 K for 4.5 ps, cooled it to 1400 K in 9 ps and then to 100 K, and relaxed it. r²SCAN in VASP at 420 eV (PAW, Γ point, dipole correction) then relaxed it for up to 12 steps, towards 0.12 eV/Å. Atoms tagged 0 stayed where the potentials put them, and those tagged 2 moved as one body. A threshold shift is the vacuum step of a blank, which is the same stack with a layer of HfO₂, less this stack's. The learned potential is poor for open 4f shells, so it melted Y in place of Eu, and only the DFT relaxation tells the two apart. There Eu is trivalent, with its 4f electrons held in the core, so their levels are left out of the gap. Our DFT code has no PAW file of Eu, Gd or Yb with 4f in the core, so VASP calculated these cells. The undoped ones are our DFT code's.", "check_against_measurements": "This method missed its check: for six elements, differences between mean shifts were 0.32 V off, where 0.25 was allowed and predicting no change gives 0.44. That supports a large change's direction, and not its size. The other quantities are unchecked. No measured shift was compared for Eu. No measured shift was compared for Ga.", "limits": "There is no silicon channel, gate metal or fixed charge, and the layer was put at the interface by hand. The potentials have no explicit long-range electrostatics. PET-MAD's energies favour large dipoles more than r²SCAN's do, so it probably exaggerates differences between layers. The slab's free faces can set its gap. The melt's height is fixed by an assumed volume for each oxide, which the added thickness mostly repeats.", "note": "This is one small glass. Its step scatters from glass to glass by 0.6 to 1.2 V, depending on the layer, so only the mean of many is a prediction. A state's shares are of its weight inside VASP's PAW spheres, and another division would give other shares.", "zero_of_the_shifts": "The blank only adds HfO₂ to HfO₂, which should shift nothing, yet its vacuum step lies 0.26 ± 0.05 V from that of the stack with no layer, for an unknown cause. So the zero of these shifts is unsure by about that much, and those from the blank were mostly more negative than the measured ones. This layer's mean shift is negative from the blank and positive from the stack with no layer, so the calculation doesn't show which way it moves a threshold.", "threshold_shift_of_all_cells_V": {"mean": -0.096, "standard_error": 0.076, "cells": 128, "mean_from_the_stack_with_no_layer": 0.169}, "r2SCAN": {"vacuum_step_hafnia_less_silica_eV": 0.848, "slab_gap_eV": 2.933, "highest_filled_state_shares": {"O": 0.94, "Si": 0.0, "Hf": 0.06, "Ga": 0.0, "Eu": 0.0}, "lowest_empty_state_shares": {"O": 0.51, "Si": 0.25, "Hf": 0.04, "Ga": 0.18, "Eu": 0.02}, "threshold_shift_V": -2.456, "largest_force_left_eV_per_angstrom": 0.113, "dopants": {"Eu": {"effective_coordination_number": 5.68, "oxygen_bond_angstrom": 2.305, "share_of_its_oxygens_on_Si": 0.36, "share_of_its_oxygens_on_Hf": 0.73}, "Ga": {"effective_coordination_number": 4.04, "oxygen_bond_angstrom": 1.872, "share_of_its_oxygens_on_Si": 0.53, "share_of_its_oxygens_on_Hf": 0.37}}, "Si_O_Si_bridges": 40, "oxygens_on_one_Si": 15, "O_O_bonds": 0}, "structure_from_the_learned_potentials": {"cell_angstrom": [10.5, 10.5, 29.0], "elements": "O O O Si O Si O Si O O O Si Si O Si O Si O O Si O O O Si Si O O O Si Si O Si O Si O Si O Si O Si O O Si O Si O O O O Si O O O O O O O O O O Si O Si O Si O O O O O Si O Hf Hf O Hf O O O O O O Hf O Hf Hf O Hf O Hf O O O O O Hf Hf Hf O O Hf O Hf O O O O Hf Hf O O O Hf O O O Hf O O Hf O O O Hf O O O O O O Hf O Hf O O O Hf O O Hf O O Hf O Ga Ga O O Ga Eu O O O Ga O Eu O O O O Ga O Ga O", "tags": "11101001101000111110100100000011100101010110010010110101001111001000111022211212212212111122111211121212112121212212112221222121211121221212122111111111111111111111", "positions_angstrom": [[2.812, 5.856, 10.135], [6.36, 3.721, 14.976], [4.263, 0.259, 9.816], [3.048, 6.274, 8.595], [5.479, 6.306, 10.392], [3.704, 4.766, 6.13], [3.866, 1.414, 7.641], [7.86, 7.216, 13.09], [4.37, 1.908, 11.817], [5.513, 8.206, 5.515], [1.985, 1.357, 17.576], [8.765, 9.824, 6.448], [5.03, 0.634, 8.457], [2.208, 0.648, 5.692], [3.97, 0.389, 11.423], [5.054, 9.884, 12.062], [5.649, 7.395, 9.178], [7.704, 10.0, 11.836], [8.5, 1.602, 9.971], [8.962, 6.721, 6.639], [3.577, 6.822, 12.445], [8.94, 5.704, 7.919], [10.147, 10.12, 5.604], [3.403, 7.087, 14.075], [7.987, 1.631, 8.435], [7.657, 6.452, 5.669], [0.04, 3.918, 9.076], [5.44, 9.821, 7.566], [5.764, 9.775, 5.959], [8.961, 4.293, 8.716], [7.496, 0.759, 14.663], [6.37, 9.069, 11.594], [0.825, 1.43, 9.359], [3.611, 1.467, 6.04], [2.461, 5.691, 5.527], [2.794, 2.913, 14.862], [8.666, 0.412, 7.638], [8.608, 2.873, 10.995], [1.766, 6.825, 7.774], [0.498, 10.417, 9.063], [6.324, 6.992, 7.713], [8.178, 4.207, 10.149], [3.427, 3.213, 11.866], [6.371, 1.542, 8.508], [6.106, 6.777, 6.107], [6.41, 7.802, 12.608], [8.414, 3.063, 7.786], [5.112, 5.533, 5.704], [2.444, 0.186, 11.89], [1.471, 6.856, 6.165], [6.328, 8.653, 9.986], [10.283, 9.44, 10.013], [4.819, 0.511, 5.364], [9.294, 3.152, 14.235], [8.879, 8.308, 7.044], [2.885, 3.469, 13.346], [3.632, 4.993, 7.751], [3.628, 3.132, 5.718], [1.917, 6.59, 14.734], [10.185, 2.926, 11.384], [10.349, 2.903, 15.407], [10.214, 6.856, 16.576], [1.202, 9.896, 6.11], [1.726, 8.403, 5.63], [4.083, 5.938, 11.192], [1.096, 9.805, 7.714], [4.09, 7.516, 8.794], [7.354, 10.024, 5.631], [4.43, 4.418, 11.578], [2.217, 3.151, 10.747], [0.751, 2.904, 10.154], [10.402, 6.494, 5.897], [4.114, 9.342, 23.202], [9.371, 9.337, 23.215], [5.26, 0.589, 23.636], [0.359, 7.279, 18.495], [1.81, 4.086, 19.95], [0.334, 2.337, 21.818], [9.162, 7.8, 19.361], [5.586, 5.841, 21.817], [5.257, 4.092, 23.632], [1.559, 7.663, 20.032], [4.11, 5.838, 23.202], [8.116, 2.337, 21.632], [2.761, 9.263, 19.467], [1.452, 0.589, 22.1], [6.884, 4.136, 19.956], [5.838, 5.59, 16.085], [1.31, 9.044, 17.826], [7.966, 5.791, 19.525], [0.337, 9.339, 21.819], [8.112, 5.841, 21.631], [1.714, 0.474, 20.033], [7.04, 9.292, 17.917], [7.716, 5.717, 13.675], [1.446, 7.588, 22.096], [5.936, 1.759, 15.615], [2.606, 2.209, 19.36], [6.728, 7.431, 19.857], [2.82, 0.594, 23.575], [7.363, 9.293, 15.882], [0.014, 7.583, 23.63], [3.281, 5.504, 19.439], [5.256, 7.589, 23.633], [4.213, 3.692, 19.248], [9.814, 5.384, 18.822], [8.075, 0.589, 23.593], [5.461, 7.876, 18.27], [4.111, 2.338, 23.204], [3.029, 4.039, 15.975], [2.859, 5.836, 21.613], [9.764, 1.975, 16.553], [1.448, 4.087, 22.097], [2.865, 9.35, 21.615], [0.187, 4.39, 16.067], [5.592, 9.342, 21.823], [5.829, 2.314, 19.358], [2.018, 6.008, 17.894], [2.817, 4.09, 23.571], [9.368, 2.335, 23.214], [0.332, 5.836, 21.814], [0.625, 8.62, 12.86], [8.071, 7.59, 23.588], [6.702, 4.09, 22.114], [0.013, 4.086, 23.632], [6.236, 2.252, 17.437], [2.864, 2.337, 21.614], [4.25, 1.094, 19.41], [2.817, 7.591, 23.565], [8.348, 8.181, 14.342], [8.194, 9.631, 19.515], [1.264, 2.362, 14.837], [9.366, 5.835, 23.213], [4.049, 9.256, 17.892], [8.07, 4.088, 23.588], [8.12, 9.347, 21.632], [0.19, 0.359, 17.3], [0.018, 0.586, 23.635], [4.865, 5.936, 17.78], [6.706, 0.59, 22.117], [4.022, 7.493, 19.678], [5.591, 2.339, 21.824], [6.701, 7.59, 22.114], [9.624, 0.256, 18.922], [7.734, 3.924, 13.777], [9.688, 9.072, 11.754], [7.686, 2.612, 12.309], [5.573, 10.305, 15.867], [8.285, 0.848, 13.059], [3.338, 10.133, 16.016], [1.249, 10.209, 15.094], [9.98, 0.368, 12.613], [8.869, 7.428, 11.852], [1.232, 10.341, 13.224], [3.489, 8.623, 14.49], [0.101, 8.256, 14.971], [6.871, 0.647, 20.022], [9.32, 9.609, 16.322], [4.503, 6.122, 14.773], [3.904, 1.737, 15.123], [1.857, 5.421, 16.162], [7.6, 5.338, 17.357], [9.372, 5.272, 17.009], [6.335, 7.524, 16.267]]}, "structure_after_r2SCAN": {"cell_angstrom": [10.5, 10.5, 29.0], "elements": "O O O Si O Si O Si O O O Si Si O Si O Si O O Si O O O Si Si O O O Si Si O Si O Si O Si O Si O Si O O Si O Si O O O O Si O O O O O O O O O O Si O Si O Si O O O O O Si O Hf Hf O Hf O O O O O O Hf O Hf Hf O Hf O Hf O O O O O Hf Hf Hf O O Hf O Hf O O O O Hf Hf O O O Hf O O O Hf O O Hf O O O Hf O O O O O O Hf O Hf O O O Hf O O Hf O O Hf O Ga Ga O O Ga Eu O O O Ga O Eu O O O O Ga O Ga O", "tags": "11101001101000111110100100000011100101010110010010110101001111001000111022211212212212111122111211121212112121212212112221222121211121221212122111111111111111111111", "positions_angstrom": [[2.824, 5.793, 10.113], [6.581, 3.257, 14.963], [4.304, 0.083, 9.778], [3.048, 6.274, 8.595], [5.492, 6.172, 10.292], [3.704, 4.766, 6.13], [3.866, 1.414, 7.641], [8.029, 6.846, 12.942], [4.475, 1.725, 11.674], [5.513, 8.206, 5.515], [2.172, 0.746, 17.498], [8.765, 9.824, 6.448], [5.03, 0.634, 8.457], [2.208, 0.648, 5.692], [4.125, 0.171, 11.414], [5.296, 9.754, 12.039], [5.657, 7.345, 9.176], [7.956, 9.751, 11.837], [8.527, 1.533, 9.943], [8.962, 6.721, 6.639], [3.715, 6.52, 12.447], [8.94, 5.704, 7.919], [10.147, 10.12, 5.604], [3.576, 6.579, 14.088], [7.987, 1.631, 8.435], [7.657, 6.452, 5.669], [0.04, 3.918, 9.076], [5.44, 9.821, 7.566], [5.764, 9.775, 5.959], [8.961, 4.293, 8.716], [7.688, 0.282, 14.6], [6.585, 8.883, 11.593], [0.793, 1.402, 9.337], [3.611, 1.467, 6.04], [2.461, 5.691, 5.527], [3.004, 2.43, 14.725], [8.666, 0.412, 7.638], [8.609, 2.786, 10.977], [1.766, 6.825, 7.774], [0.541, 10.37, 9.094], [6.324, 6.992, 7.713], [8.173, 4.134, 10.147], [3.511, 3.005, 11.77], [6.371, 1.542, 8.508], [6.106, 6.777, 6.107], [6.597, 7.549, 12.523], [8.414, 3.063, 7.786], [5.112, 5.533, 5.704], [2.659, -0.105, 11.981], [1.471, 6.856, 6.165], [6.434, 8.526, 9.977], [10.39, 9.326, 10.005], [4.819, 0.511, 5.364], [9.412, 2.506, 14.132], [8.879, 8.308, 7.044], [3.062, 3.179, 13.289], [3.632, 4.993, 7.751], [3.628, 3.132, 5.718], [2.092, 6.002, 14.632], [10.186, 2.873, 11.366], [10.562, 2.261, 15.264], [10.489, 6.166, 16.482], [1.202, 9.896, 6.11], [1.726, 8.403, 5.63], [4.139, 5.742, 11.12], [1.096, 9.805, 7.714], [4.09, 7.516, 8.794], [7.354, 10.024, 5.631], [4.483, 4.204, 11.39], [2.236, 3.019, 10.721], [0.753, 2.871, 10.141], [10.402, 6.494, 5.897], [4.341, 8.645, 23.097], [9.598, 8.64, 23.109], [5.487, -0.108, 23.531], [0.555, 6.627, 18.411], [2.025, 3.414, 19.845], [0.561, 1.64, 21.712], [9.353, 7.143, 19.233], [5.813, 5.144, 21.712], [5.484, 3.395, 23.526], [1.756, 6.966, 19.936], [4.337, 5.141, 23.096], [8.343, 1.64, 21.526], [2.945, 8.558, 19.399], [1.678, -0.108, 21.994], [7.12, 3.46, 19.854], [6.003, 5.037, 16.045], [1.484, 8.398, 17.75], [8.175, 5.123, 19.452], [0.564, 8.642, 21.714], [8.339, 5.144, 21.525], [1.962, -0.211, 19.928], [7.208, 8.646, 17.87], [7.903, 5.288, 13.365], [1.673, 6.891, 21.99], [6.15, 1.235, 15.514], [2.84, 1.552, 19.299], [6.938, 6.741, 19.782], [3.047, -0.103, 23.47], [7.536, 8.717, 15.862], [0.24, 6.886, 23.524], [3.485, 4.832, 19.368], [5.483, 6.892, 23.528], [4.442, 3.048, 19.208], [10.017, 4.717, 18.743], [8.302, -0.108, 23.488], [5.656, 7.228, 18.241], [4.338, 1.641, 23.099], [3.174, 3.476, 15.919], [3.086, 5.138, 21.508], [10.017, 1.301, 16.394], [1.675, 3.39, 21.992], [3.092, 8.653, 21.509], [0.348, 3.742, 15.92], [5.818, 8.645, 21.717], [6.059, 1.661, 19.271], [2.222, 5.376, 17.832], [3.044, 3.393, 23.465], [9.595, 1.638, 23.109], [0.558, 5.139, 21.709], [0.776, 8.31, 12.77], [8.298, 6.892, 23.482], [6.929, 3.392, 22.008], [0.24, 3.389, 23.527], [6.433, 1.688, 17.342], [3.091, 1.64, 21.508], [4.483, 0.466, 19.231], [3.044, 6.894, 23.46], [8.524, 7.669, 14.278], [8.399, 8.975, 19.437], [1.483, 1.802, 14.608], [9.593, 5.138, 23.108], [4.248, 8.586, 17.862], [8.297, 3.391, 23.482], [8.347, 8.65, 21.526], [0.383, -0.285, 17.26], [0.245, -0.111, 23.529], [5.051, 5.304, 17.726], [6.933, -0.107, 22.012], [4.23, 6.82, 19.626], [5.818, 1.642, 21.718], [6.928, 6.893, 22.009], [9.81, -0.371, 18.872], [7.92, 3.55, 13.769], [9.819, 8.827, 11.726], [7.741, 2.361, 12.271], [5.801, 9.805, 15.845], [8.591, 0.674, 13.093], [3.528, 9.681, 16.075], [1.378, 9.712, 15.13], [10.238, 0.134, 12.582], [9.03, 7.141, 11.713], [1.398, 10.009, 13.273], [3.61, 8.088, 14.586], [0.322, 7.696, 14.886], [7.078, -0.027, 19.924], [9.485, 8.978, 16.315], [4.693, 5.579, 14.696], [4.142, 1.271, 14.925], [1.977, 4.858, 16.086], [7.79, 4.756, 17.248], [9.569, 4.613, 16.942], [6.519, 6.945, 16.198]]}, "run_times": ["melt and quench of 2 cells with the learned potential PET-MAD, 64 runs (164 atoms): 3,142 to 5,667 s each on 4 vCPUs (AMD EPYC).", "r²SCAN relaxation in VASP, 128 runs (164 atoms): 1,102 to 7,473 s each on 16 vCPUs (AMD EPYC, Intel Xeon).", "HSE06 single point in VASP, 4 runs (164 atoms): 1,458 to 1,995 s each on 16 vCPUs (AMD EPYC, Intel Xeon)."]}